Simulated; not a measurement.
{"formula": "KTcCl5", "space_group": "P-1", "property": "band gap", "method": {"name": "HSE06, without phonons or spin–orbit coupling", "program": "dft", "known_error": "In our one test on a magnet of a 4d or 5d metal HSE06's gap was about 2 eV wider than the measured one, and in 44 magnetic insulators of 3d metals it missed by 0.7 eV on average."}, "notes": ["Whether the gap is direct is judged in the zone of the magnetic cell, which is twice as large as the crystal's primitive cell and folds its bands.", "The remaining notes are on the crystal's structure and ground state.", "r²SCAN+rVV10 can choose the wrong magnetic order, or give one to a crystal that really has none."], "values": {"band_gap_eV": 2.31, "gap_type": "indirect, but nearly direct", "least_direct_gap_eV": 2.33}, "structure": {"cell": {"a": 6.548, "b": 6.887, "c": 8.872, "alpha": 77.15, "beta": 69.12, "gamma": 72.16}, "sites": [["K", "2i", 0.1534, 0.5388, 0.7263], ["Tc", "1a", 0, 0, 0], ["Tc", "1f", 0.5, 0, 0.5], ["Cl", "2i", 0.1322, 0.0381, 0.7044], ["Cl", "2i", 0.2429, 0.176, 0.014], ["Cl", "2i", 0.2598, 0.6857, 0.0228], ["Cl", "2i", 0.3368, 0.3076, 0.3639], ["Cl", "2i", 0.3785, 0.8088, 0.3779]], "relaxed_in": "r²SCAN+rVV10", "starting_structure": "a calculated one from the Alexandria database"}, "ground_state": {"method": "r²SCAN+rVV10", "program": "dft", "energy_above_hull_meV_per_atom": 51, "band_gap_eV": 1.23, "magnetic_order": "antiferromagnetic"}, "notes_on_the_results": {"notes": ["The remaining notes are on the crystal's structure and ground state.", "The crystal's relaxation began in space group C2/c with 14 atoms in the primitive cell, and didn't keep that symmetry."]}, "run_times": {"this_property": ["HSE06 single point with band energies (28 atoms, 12 k-points, bands at 6 k-points, spin-polarised): 32 s on 32 vCPUs (AMD EPYC)."]}}